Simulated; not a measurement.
{"formula": "ZrMo2O8", "space_group": "P-3m1", "property": "one free layer's structure and bands, and the energy to peel it off the crystal", "method": {"name": "r²SCAN+rVV10, with HSE06 for the gap that is marked so", "program": "dft", "known_error": "In our tests its exfoliation energies lay within the wide scatter of measurements for three crystals and 35% under the one measurement for a fourth, the gaps of 11 monolayers were on average a fifth narrower than tunnelling spectra give on a substrate (which itself narrows them), and the ionisation energies of three dichalcogenides were within 0.15 eV of the usual values on a substrate, so that with the narrow gaps their affinities came out 0.4 to 0.6 eV too large, while wide-gap BN's ionisation energy was 1.5 eV too small. Those tests were all without HSE06."}, "notes": ["The layer's values leave out spin–orbit coupling.", "The shortest contact between the crystal's layers is O–O.", "The layer was relaxed with about 14 Å of vacuum between its images, keeping its symmetry, and wasn't tested for distortions or unstable vibrations. Its cell is converged to about 0.3% by its stress, with any steps made between relaxations in fixed cells.", "The space group and the ground state are the bulk crystal's, as are the sizes of the errors in the later notes, though their warnings about the method hold for the layer too.", "The remaining notes are on the crystal's structure and ground state.", "In a wide-gap oxide of Ti, V, Nb, Ta, Mo or W, the gap in r²SCAN+rVV10 is typically 0 to 15% below the measured edge of absorption, by our tests."], "caution": "Some of these results are doubtful; see the notes after them.", "structure": {"free_layer": {"layer_group_in_its_standard_setting": "p-3m1", "cell": {"a": 5.895, "b": 5.895, "gamma": 120.0}, "columns": ["element", "x", "y", "height_Å"], "atoms": [["Zr", 0.0, 0.0, 0.0], ["Mo", 0.3333, 0.6667, -1.779], ["Mo", 0.6667, 0.3333, 1.779], ["O", 0.3333, 0.6667, -3.458], ["O", 0.1673, 0.3347, -1.185], ["O", 0.1673, 0.8327, -1.185], ["O", 0.6653, 0.8327, -1.185], ["O", 0.3347, 0.1673, 1.185], ["O", 0.8327, 0.1673, 1.185], ["O", 0.8327, 0.6653, 1.185], ["O", 0.6667, 0.3333, 3.458]], "relaxed_in": "r²SCAN+rVV10"}, "bulk_crystal": {"cell": {"a": 5.923, "c": 5.526}, "sites": [["Zr", "1a", 0, 0, 0], ["Mo", "2d", "1/3", "2/3", 0.3111], ["O", "2d", "1/3", "2/3", 0.6189], ["O", "6i", 0.1677, 0.8323, 0.2109]], "relaxed_in": "r²SCAN+rVV10", "starting_structure": "a calculated one from the Materials Project"}}, "values": {"exfoliation_energy_meV_per_Å2": 29.4, "exfoliation_energy_meV_per_atom": 81, "layer_band_gap_eV": 3.75, "layer_gap_is_direct": false, "layer_least_direct_gap_eV": 3.85, "layer_valence_top_at": "M", "layer_conduction_bottom_at": "Γ", "layer_band_gap_hse06_eV": 4.76, "layer_ionisation_energy_eV": 9.17, "layer_electron_affinity_eV": 5.43, "layer_magnetic_order": "none", "layer_thickness_between_outermost_nuclei_Å": 6.92, "layer_strain_when_freed_percent": -0.5, "layer_spacing_in_the_crystal_Å": 5.53, "shortest_contact_between_layers_Å": 3.11}, "ground_state": {"method": "r²SCAN+rVV10", "program": "dft", "energy_above_hull_meV_per_atom": 33, "magnetic_order": "none"}, "notes_on_the_results": {"notes": ["Where the edges lie is less sure than the gap, since other valleys may come close.", "In HSE06, by the DFT code, at the same positions and without spin–orbit coupling, the layer's gap is 4.76 eV, direct or nearly so. The crystal's gap in HSE06 is 4.62 eV.", "The remaining notes are on the crystal's structure and ground state.", "The crystal lies 33 meV per atom above another structure of this formula, a measured one (COD 1540280) in space group C2/c."]}, "run_times": {"this_property": ["r²SCAN+rVV10 single point, 4 runs (11 atoms): from 6 s (80 k-points) to 16 s (16 k-points, cell with vacuum) on 4 vCPUs (AMD EPYC), summing to 48 s.", "r²SCAN+rVV10 relaxation in a fixed cell, 3 runs (11 atoms, 16 k-points, cell with vacuum): from 36 s (4 steps) to 53 s (5 steps) on 4 vCPUs (AMD EPYC), summing to 2.1 min.", "r²SCAN+rVV10 single point with band energies, 2 runs (11 atoms, 16 k-points, cell with vacuum): 12 s (bands at 26 k-points) and 13 s (bands at 30 k-points) on 16 vCPUs (AMD EPYC).", "HSE06 single point with band energies, 2 runs (11 atoms, bands at 1 k-point): 18 s (48 k-points) and 62 s (16 k-points, cell with vacuum) on 16 vCPUs (AMD EPYC).", "Together these used 40 vCPU-minutes."]}}